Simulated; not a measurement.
{"formula": "Pt7Cu3", "space_group": "C2/m", "property": "relaxed structure and formation energy", "method": {"name": "r²SCAN", "program": "our DFT code", "known_error": "On alloys and other crystals with few anions or none in our tests, it missed measured formation enthalpies by 0.05 eV per atom and volumes by 1.5% on average. Its competing phases and elements may have used any of our builds. Put on one zero, their energies agreed within 0.13 meV per atom in nine of ten, but about one magnetic run in fifty ended in another state."}, "notes": ["A learned potential took the relaxation's first steps, and DFT finished it. No distortion of lower symmetry was looked for, except any that an order of spins or orbitals brings, so the crystal may be unstable against one.", "The values with spin–orbit coupling rest on a further run, with no atom moved. All the others leave it out. In our tests on six compounds, our DFT code and VASP differed by 0.01 eV per atom on average in the coupling's effect on the formation energy.", "The hull is built from a list of measured and predicted phases of these elements, in the same method. Most of those were relaxed by a learned potential and then loosely by DFT, which in a few left the potential's cell as it was.", "In our tests the cohesive energies of 22 transition metals missed by 0.4 eV per atom on average, and a compound carries its elements' errors in proportion.", "The states at the Fermi level are averaged over about 0.1 eV.", "A label such as Pt1 counts that element's sites, in the structure's order.", "The formation energy is relative to fcc Pt and fcc Cu.", "Our list of phases has no other structure of this formula, so none was compared."], "structure": {"cell": {"a": 13.896, "b": 3.849, "c": 5.448, "beta": 101.78}, "sites": [["Pt", "2a", 0, 0, 0], ["Pt", "4i", 0.2005, 0, 0.6031], ["Pt", "4i", 0.3972, 0, 0.1997], ["Pt", "4i", 0.4008, 0, 0.7011], ["Cu", "2c", 0, 0, 0.5], ["Cu", "4i", 0.2014, 0, 0.0972]], "relaxed_in": "r²SCAN", "before_relaxation": {"source": "a calculated one from the Alexandria database", "space_group": "C2/m", "cell": {"a": 14.03, "b": 3.862, "c": 5.54, "beta": 101.78}, "sites": [["Pt", "2a", 0, 0, 0], ["Pt", "4i", 0.2004, 0, 0.6022], ["Pt", "4i", 0.3976, 0, 0.2002], ["Pt", "4i", 0.4005, 0, 0.7015], ["Cu", "2c", 0, 0, 0.5], ["Cu", "4i", 0.2014, 0, 0.0964]]}}, "values": {"formation_energy_eV_per_atom": -0.131, "energy_above_hull_meV_per_atom": 19, "cohesive_energy_eV_per_atom": 5.28, "band_gap_eV": 0.0, "states_at_fermi_level_per_eV_per_atom": 0.73, "unenhanced_sommerfeld_coefficient_mJ_per_K2_per_mol_of_atoms": 1.73, "density_g_per_cm3": 18.12, "volume_Å3_per_atom": 14.26, "magnetic_order": "none", "formation_energy_with_spin_orbit_eV_per_atom": -0.119, "band_gap_with_spin_orbit_eV": 0.0, "states_at_fermi_level_with_spin_orbit_per_eV_per_atom": 0.77, "dimensions_of_bonding": 3, "is_polar": false, "nearest_neighbours_Å": {"Pt–Cu": 2.66, "Pt–Pt": 2.7}, "neighbours": {"Pt1": "8 Pt (4 at 2.71 and 4 at 2.75 Å) and 4 Cu (2 at 2.72 and 2 at 2.74 Å) [cuboctahedron]", "Pt2": "5 Cu at 2.69 to 2.76 Å and 7 Pt at 2.70 to 2.74 Å [cuboctahedron]", "Pt3": "5 Cu (1 at 2.66, 2 at 2.70 and 2 at 2.73 Å) and 7 Pt at 2.70 to 2.75 Å [cuboctahedron]", "Pt4": "8 Pt at 2.71 to 2.75 Å and 4 Cu (2 at 2.72 and 2 at 2.75 Å) [cuboctahedron]", "Cu1": "12 Pt (6 at 2.72 and 6 at 2.73 Å) [cuboctahedron]", "Cu2": "10 Pt at 2.66 to 2.76 Å and 2 Cu at 2.69 Å [cuboctahedron]"}, "lowest_mixture_of_other_formulas": [{"formula": "Pt3Cu", "space_group": "Cmmm", "share_of_atoms": 0.8, "formation_energy_eV_per_atom": -0.141, "structure_is_from": "Alexandria"}, {"formula": "PtCu", "space_group": "R-3m", "share_of_atoms": 0.2, "formation_energy_eV_per_atom": -0.184, "structure_is_from": "the Materials Project"}], "energy_above_that_mixture_meV_per_atom": 19}, "notes_on_the_results": {"notes": ["The relaxed crystal is itself among the listed phases, one from Alexandria.", "No lower state came from starting with parallel or opposed spins."]}, "run_times": {"relaxation_and_ground_state": ["The learned potential PET-MAD, first guess at the structure, which DFT may not use (10 atoms): 19 s on 4 vCPUs (AMD EPYC).", "Our DFT code, r²SCAN single point, 2 runs (10 atoms): 15 s (72 k-points, spin-polarised) and 15 s (240 k-points, light settings) on 4 vCPUs (AMD EPYC).", "Our DFT code, r²SCAN single point, 13 runs (10 atoms): from 9 s to 15 s (both of those: 240 k-points, spin-polarised, light settings) on 16 vCPUs (AMD EPYC), summing to 2.4 min.", "Our DFT code, r²SCAN relaxation, 2 runs (10 atoms): 15 s (280 k-points, 6 steps) and 17 s (675 k-points, 4 steps) on 16 vCPUs (AMD EPYC).", "Our DFT code, r²SCAN single point with band energies (10 atoms, 336 k-points, bands at 431 k-points): 17 s on 16 vCPUs (AMD EPYC).", "Our DFT code, r²SCAN single point with density of states (10 atoms, 144 k-points, 1,152-point k-mesh for the density of states): 15 s on 16 vCPUs (AMD EPYC).", "Our DFT code, r²SCAN+SOC single point with density of states (10 atoms, 144 k-points, 1,152-point k-mesh for the density of states): 53 s on 16 vCPUs (AMD EPYC).", "Together these used 73 vCPU-minutes."]}}